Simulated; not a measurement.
{"fragment": "SiCl3", "formula": "SiCl3", "covered_by": "O*, 16 in the cell, or 11.8 a nm²", "face": "Mo₃Si(110)", "about": "Part of a network of reactions for the thermal atomic layer deposition of Mo3Si on itself. The slab was cut from the crystal at rev-vdW-DF2's lattice (a = 4.891 Å), and is 6.7 Å thick, with its lowest 44% of atoms held and Si outermost. In rev-vdW-DF2 it had the lowest surface energy of 15 endings of 5 low-index faces that aren't polar, each in its smallest cell, at chemical potentials midway between those of the film's equilibria with its two neighbouring solids. In rev-vdW-DF2's tests of this slab with Cl, CO and an adatom, a finer k-mesh than the energies' moved an energy of adsorption by up to 0.008 eV (0.5%), a wider cell (where the site was the same) by 0.005 eV (0.3%), and more held layers by 0.05 eV (3.1%), where the percentages are of those energies' mean size.", "method": "Plane-wave PAW DFT in our DFT code. rev-vdW-DF2 made the structures and vibrations, from starts that learned potentials proposed, and r²SCAN+rVV10, optB88-vdW and RPBE are single points on those structures. optB88-vdW is close kin to rev-vdW-DF2, so their agreement shows little. RPBE has no dispersion, so it binds large fragments too weakly, to the slab and to each other. A star marks what is adsorbed. Energies are electronic, with no zero-point energy unless they say so. PET-MAD ran with D3 dispersion. The slab is Mo48Si24, with its lowest 32 atoms held, in a cell of 1.35 nm² by 22.5 Å, with a dipole correction. Its k-mesh is 2×2 shifted for structures and 3×3 shifted for energies, which are extrapolated from a Gaussian smearing of 0.2 eV. Each energy had a search for lower electronic states. rev-vdW-DF2's also tested for a magnet, and the other methods have spin only where it found one. In a bond or a structure the slab's atoms are marked (s) and the layer's (l), and z is from the slab's highest atom under the layer alone. Atoms count as bonded within 1.22 times the sum of their covalent radii plus 0.1 Å, and hollows of different stacking aren't told apart. Wavenumbers are with the slab held still, so by the reduced mass the stretch of a bond to one of its atoms is too low, by up to about half where that atom is much the lighter. The layer is held still too, so the stretch of a heavy atom's bond to one of its light atoms can be several times too low. The layer's copies are spectators, and whatever the equation names is added to them. Every structure has that same count, which stay whole on the slab but are arranged anew, and its energy is taken against the layer alone, as its own search arranged it, which needn't be the lowest way. What is added can squeeze the spectators into the rest of a small cell, which can cost more than on a wide face at this coverage. Only a metal atom that is added, bare or in a complex, may bond to spectators, and not if one of its ligands is their like. Any other bond to one counts as another species, and so as another step. Whether such a layer would form, or last at a process's temperature, isn't tested here.", "the_layer_alone_in_rev-vdW-DF2": {"copies_by_their_bonds": {"O to 2 Mo and 1 Si": 14, "O to 2 Si": 2}, "it_rebuilds_the_face": "It moves atoms of the slab by up to about 1.1 Å."}, "known_errors": ["Against 9 binding energies of H, O and small molecules on Ru, Rh and Ir, derived from measurements, the mean absolute error was 0.33 eV (29% of the mean size) in rev-vdW-DF2, 0.49 (43%) in r²SCAN+rVV10, 0.33 (29%) in optB88-vdW and 0.29 (25%) in RPBE. In rev-vdW-DF2, all of them were too strong. RPBE's error is mostly that of NH₃ and two alkanes, which it binds too weakly or not at all. In rev-vdW-DF2, 7 differences between them of over 0.2 eV (0.61 on average) were 25% off, and 100% had the right sign. So rev-vdW-DF2 missed our pass mark (0.2 eV and 25%, with differences under 50% off and 85% right in sign). Trends between faces are barely tested. No measured case had a halogen, a precursor or a large ligand, or was on Mo or a compound.", "That check is of clean faces. Among spectators only two values were checked, water's binding among O on Ru and CO's barrier to burning among O on Rh (with 0.44 of a layer, against the measured 0.5), and the mean absolute error was 0.18 eV (20% of the mean size) in rev-vdW-DF2, 0.33 (37%) in r²SCAN+rVV10, 0.18 (21%) in optB88-vdW and 0.27 (30%) in RPBE. These are too few for a pass.", "A lower arrangement may exist. A fragment that is no step's reactant has seldom had such a start.", "Of 161 random states and tops on covered faces, a search twice as long from another seed found one lower by over 0.1 eV for 29 (18%), by 1.12 eV at most, and only a higher one for 25. It found one for 1 of the 2 that had none.", "In 14 random cases with no spin in the narrower cells, VASP's r²SCAN+rVV10 gave the saddles' heights over their two ends within 0.008 eV of this program's on average (1.0% of their mean size), and 0.04 eV at worst."], "search": "The learned potential PET-MAD relaxed 120 starts, and then 64 changes to the lowest. Some were set aside, as it bonded to a spectator (25 starts); it broke up (20 starts); one of the slab's atoms left its site (4 starts). Another learned potential relaxed the lowest again. DFT relaxed 2 of the proposed structures.", "reaction": "3 HCl(g) + SiH4(g) → SiCl3* + 3.5 H2(g)", "its_energy_eV": {"covered": {"rev-vdW-DF2": -3.05, "r²SCAN+rVV10": -3.33, "optB88-vdW": -3.26, "RPBE": -1.7, "range": "1.63 eV, 57% of their mean size (0.28 eV without RPBE)", "signs": "agree"}, "clean": {"rev-vdW-DF2": -3.73, "r²SCAN+rVV10": -3.75, "optB88-vdW": -3.83, "RPBE": -2.56}}, "rise_from_the_clean_face_eV": {"rev-vdW-DF2": 0.68, "r²SCAN+rVV10": 0.42, "optB88-vdW": 0.56, "RPBE": 0.86, "range": "0.44 eV, 70% of their mean size (0.26 eV without RPBE)", "signs": "agree"}, "in_rev-vdW-DF2": {"bonded": "Si to 1 Si", "bonded_on_the_clean_face": "Si to 1 Mo; Cl to 1 Mo", "bonds_to_the_slab_Å": {"Si2–Si(s)": [2.41]}, "own_bonds_Å": {"Cl1–Si2": 2.05, "Si2–Cl3": 2.07, "Si2–Cl4": 2.04}, "bader_charge_e": 0.03, "bader_charges_e": {"Cl1": -0.7, "Si2": 2.13, "Cl3": -0.7, "Cl4": -0.69}, "work_function_eV": {"the_layer_alone": 5.89, "with_it": 6.0}, "wavenumbers_cm-1": "34 44 55 100 102 117 171 178 275 468 546 561", "to_the_nearest_spectators_Å": ["Cl1–O(l) 3.09", "Cl4–O(l) 3.21", "Cl3–O(l) 3.22"], "structure_Å": "Cl1 0.00 0.00 2.72; Si2 -0.07 -1.87 1.88; Cl3 1.79 -2.72 2.17; Cl4 -1.45 -2.95 2.93; Si(s) -0.52 -1.96 -0.49; O(l) -0.08 0.98 -0.20; O(l) -3.28 -3.23 0.30; O(l) 2.05 -5.28 0.23"}, "doubts": ["Some of these results are doubtful; see the notes after them."], "notes_on_the_results": {"doubts": ["SiCl3*, with the layer, moves an atom of the slab by about 1.13 Å, so it doesn't simply lie on the face as that was cut."]}, "run_times": ["a search for a fragment's layers with the learned potential PET-MAD (104 atoms): 3,660 s on 16 vCPUs (AMD EPYC).", "anneals by molecular dynamics, and relaxations with a learned potential, and not DFT (88 atoms): 90 s on one shared H100.", "relaxations with a learned potential, and not DFT, 2 runs (88 to 92 atoms): 1 to 2 s each on one shared H100.", "rev-vdW-DF2 relaxation of a slab in our DFT code, 7 runs (88 to 92 atoms): 62 to 138 s each on 16 vCPUs (AMD EPYC).", "rev-vdW-DF2 single point on a slab in our DFT code, with a search for lower electronic states, 3 runs (88 to 92 atoms): 33 to 1,110 s each on 16 vCPUs (AMD EPYC, Intel Xeon).", "a search for a fragment's poses with the learned potential PET-MAD (76 atoms): 343 s on 16 vCPUs (AMD EPYC).", "a search for a fragment's poses among spectators with the learned potential PET-MAD (92 atoms): 604 s on 16 vCPUs (AMD EPYC).", "r²SCAN+rVV10 single point on a slab in our DFT code, with a search for lower electronic states, 2 runs (88 to 92 atoms): 153 to 220 s each on 16 vCPUs (AMD EPYC).", "optB88-vdW single point on a slab in our DFT code, with a search for lower electronic states, 2 runs (88 to 92 atoms): 63 to 114 s each on 16 vCPUs (AMD EPYC, Intel Xeon).", "RPBE single point on a slab in our DFT code, with a search for lower electronic states, 2 runs (88 to 92 atoms): 41 to 64 s each on 16 vCPUs (AMD EPYC).", "rev-vdW-DF2 force constants of an adsorbate by finite differences in our DFT code (92 atoms): 370 s on 16 vCPUs (AMD EPYC)."]}